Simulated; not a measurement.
{"material": "amorphous Si₅₂Y₃₇Al₁₁ oxide", "nominal_atomic_percent": {"Al": 3.99, "O": 63.77, "Si": 18.84, "Y": 13.41}, "how_its_cells_were_made": "The learned potential PET-MAD-S 1.6 cooled 6 melts of about 101 atoms (starting temperature 3800 to 4400 K) at 84 to 97 K/ps, with its pressure corrected to DFT's, to 45% of their starting temperature, and then to 300 K in a few ps. VASP, in r²SCAN+rVV10 without spin, then relaxed each glass's atoms and volume at 0 K. Springs kept the hot anions from pairing. So fast a quench leaves more disorder than a real glass has, and the composition may really crystallise or unmix.", "cell": "Number 3 of 6. One cell's values scatter about the glass's.", "atoms_in_the_cell": {"Al": 4, "O": 62, "Si": 19, "Y": 12}, "structure": {"method": "A learned potential's quench, last relaxed in r²SCAN+rVV10 by our DFT code.", "cubic_cell_side_angstrom": 10.937, "positions_angstrom": {"Al": [[10.9, 0.86, 7.82], [1.09, 6.34, 1.37], [6.8, 9.37, 9.47], [7.17, 7.73, 7.21]], "O": [[3.89, 7.83, 6.46], [9.32, 1.78, 7.1], [7.51, 2.24, 5.32], [1.53, 5.48, 3.08], [8.07, 9.09, 1.98], [8.17, 5.84, 9.76], [4.42, 5.25, 2.28], [2.17, 8.76, 8.8], [1.32, 3.76, 7.85], [1.81, 0.07, 3.23], [3.09, 9.37, 0.32], [4.16, 9.65, 4.62], [5.39, 1.12, 4.54], [4.64, 7.82, 1.84], [9.66, 3.63, 5.21], [0.8, 3.05, 2.56], [7.67, 10.08, 4.43], [8.79, 7.37, 7.69], [3.22, 3.25, 3.4], [8.24, 1.96, 10.76], [0.5, 9.12, 10.66], [4.11, 10.49, 8.62], [4.81, 2.71, 1.45], [3.37, 2.58, 6.59], [6.42, 6.48, 3.33], [1.33, 7.97, 2.15], [1.2, 4.69, 0.48], [1.46, 3.78, 5.17], [5.89, 1.19, 7.55], [5.92, 6.75, 7.89], [5.83, 3.49, 3.78], [7.88, 5.52, 5.42], [9.88, 0.71, 9.3], [2.59, 10.15, 6.58], [9.84, 1.04, 4.54], [10.83, 2.49, 0.09], [3.91, 4.29, 10.39], [5.58, 8.62, 10.47], [10.22, 9.42, 3.58], [6.47, 0.16, 9.8], [6.64, 7.85, 5.56], [10.5, 6.1, 5.64], [3.67, 5.94, 8.37], [10.58, 10.17, 7.11], [7.29, 1.55, 2.64], [10.71, 6.52, 9.09], [10.24, 6.51, 1.62], [9.73, 0.22, 1.01], [1.52, 0.42, 8.72], [4.5, 1.79, 9.92], [2.06, 6.94, 10.79], [9.2, 4.75, 7.57], [8.36, 8.91, 10.1], [1.65, 8.49, 4.97], [8.67, 7.57, 3.99], [0.91, 1.58, 6.44], [2.42, 2.33, 0.57], [6.36, 3.74, 8.34], [6.82, 9.35, 7.73], [4.74, 5.32, 5.98], [6.41, 6.13, 0.77], [5.15, 10.4, 1.53]], "Si": [[1.8, 2.95, 6.55], [3.06, 8.9, 5.57], [4.6, 3.73, 2.73], [9.75, 1.34, 10.8], [1.7, 3.96, 3.6], [8.6, 9.17, 3.51], [9.19, 2.11, 5.5], [1.97, 8.49, 10.42], [9.25, 6.04, 8.58], [6.62, 2.03, 3.96], [7.35, 6.79, 4.57], [2.54, 10.27, 8.2], [1.05, 3.16, 0.97], [4.64, 9.05, 0.77], [3.89, 2.82, 0.06], [5.47, 6.45, 2.03], [4.47, 6.44, 7.07], [9.4, 5.03, 5.94], [5.16, 0.71, 8.93]], "Y": [[3.85, 0.37, 3.11], [5.75, 5.37, 9.62], [7.8, 2.15, 8.62], [6.05, 10.23, 5.77], [10.21, 8.93, 8.8], [0.56, 9.92, 1.8], [7.41, 0.16, 1.11], [8.47, 7.16, 0.67], [0.53, 10.7, 5.11], [0.18, 7.2, 3.9], [1.83, 5.24, 9.27], [5.3, 3.29, 6.4]]}}, "density": {"method": "The volume that VASP's r²SCAN+rVV10 gave after the learned potential's quench.", "known_error": "It was 4% from the measured density (root mean square) in 45 oxide glasses and dense films.", "g_per_cm3": 3.43}, "thermal_conductivity": {"method": "Calculated by the harmonic theory of Allen and Feldman, in r²SCAN+rVV10 without spin, by our plane-wave PAW DFT code. That relaxed the cell's atoms again at its volume, to 0.003 eV/Å, and found its force constants by perturbation theory, at 500 eV and Γ. They were interpolated to 4×4×4 wavevectors, with the long-ranged forces of the Born charges. A mode's diffusivity sums its couplings to the others by the heat flux, and we gave that sum's delta function a Gaussian's standard deviation of 1.4 meV, which is four spacings of the lower half of the modes. The modes have Bose–Einstein statistics, and the structure is frozen at every temperature. Anharmonicity, the long free paths of sound waves, any electrons' heat and a film's interfaces are left out.", "known_error": "It usually reads low, and it failed its check on films. For about 55 bulk oxide glasses at room temperature, it gave a median 0.8 of the measured value, and 0.65 to 1.1 for eight in ten. About a quarter of those were measured as diffusivities, which we multiplied by our own heat capacities. For 19 oxide and nitride films the median was 0.8 too, but that range was 0.5 to 1.6, and it predicted the changes between one laboratory's films no better than assuming none. In–Zn and In–Ga–Zn oxides read 0.45 to 0.75, and no oxide of Hf or Zr could be checked. Other temperatures are nearly unchecked, and the cold values can be much lower still, as Si₃N₄'s was at 100 K.", "at_300_k_w_per_m_k": 0.748, "along_x_y_and_z_at_300_k_w_per_m_k": [0.748, 0.694, 0.802], "by_temperature_w_per_m_k": {"100 K": 0.397, "150 K": 0.535, "200 K": 0.631, "250 K": 0.698, "300 K": 0.748, "400 K": 0.815, "500 K": 0.856, "600 K": 0.883}}, "dielectric_response": {"method": "Perturbation theory in r²SCAN+rVV10 by our DFT code, on a shifted 2×2×2 mesh, with the ions' part from the harmonic modes at Γ. One soft mode can dominate that part in a cell.", "known_error": "These weren't themselves checked against measurements. In 356 oxide cells both constants were a median 2% above those of a method in VASP, whose static constant erred by about 25% against measured oxides. That one was 1.6 to 1.8 times too high for five of nine films with much La or Zr, and only 0.4 to 0.6 of the four highest measured constants, those of Nb₂O₅, SrTa₂O₆, LaLuO₃ and a bismuth borate.", "electronic_dielectric_constant": 2.82, "static_dielectric_constant": 8.41, "mean_born_charges_e": {"Al": 2.73, "O": -1.87, "Si": 3.25, "Y": 3.6}}, "run_times": ["r²SCAN+rVV10 relaxation, perturbation theory with a field and Allen–Feldman sums in our DFT code (97 atoms): 503 s on 16 vCPUs (AMD EPYC)."]}